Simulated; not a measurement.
{"formula": "YAuIn", "space_group": "P6_3/mmc", "property": "relaxed structure and formation energy", "method": {"name": "r²SCAN", "program": "our DFT code", "known_error": "On alloys and other crystals with few anions or none in our tests, it missed measured formation enthalpies by 0.05 eV per atom and volumes by 1.5% on average. Its competing phases and elements may have used any of our builds. Put on one zero, their energies agreed within 0.13 meV per atom in nine of ten, but about one magnetic run in fifty ended in another state."}, "notes": ["A learned potential took the relaxation's first steps, and DFT finished it. No distortion of lower symmetry was looked for, except any that an order of spins or orbitals brings, so the crystal may be unstable against one.", "The values with spin–orbit coupling rest on a further run, with no atom moved. All the others leave it out. In our tests on six compounds, our DFT code and VASP differed by 0.01 eV per atom on average in the coupling's effect on the formation energy.", "The hull is built from a list of measured and predicted phases of these elements, in the same method. Most of those were relaxed by a learned potential and then loosely by DFT, which in a few left the potential's cell as it was.", "In our tests the cohesive energies of 22 transition metals missed by 0.4 eV per atom on average, and a compound carries its elements' errors in proportion.", "The states at the Fermi level are averaged over about 0.1 eV.", "The formation energy is relative to hcp Y (ferromagnetic in r²SCAN, unlike the real metal; the moments lower that metal by about 40 meV per Y atom), fcc Au and tetragonal In."], "values": {"formation_energy_eV_per_atom": -0.789, "energy_above_hull_meV_per_atom": 79, "cohesive_energy_eV_per_atom": 4.1, "band_gap_eV": 0.0, "states_at_fermi_level_per_eV_per_atom": 0.45, "unenhanced_sommerfeld_coefficient_mJ_per_K2_per_mol_of_atoms": 1.07, "density_g_per_cm3": 9.71, "volume_Å3_per_atom": 22.85, "magnetic_order": "none", "formation_energy_with_spin_orbit_eV_per_atom": -0.799, "band_gap_with_spin_orbit_eV": 0.0, "states_at_fermi_level_with_spin_orbit_per_eV_per_atom": 0.45, "dimensions_of_bonding": 3, "is_polar": false, "nearest_neighbours_Å": {"Y–Au": 2.91, "In–In": 3.11}, "neighbours": {"Y": "5 Au (3 at 2.91 and 2 at 3.11 Å) and 6 In at 3.30 Å", "Au": "5 Y (3 at 2.91 and 2 at 3.11 Å) and 6 In at 3.30 Å", "In": "2 In at 3.11 Å, 6 Y at 3.30 Å and 6 Au at 3.30 Å"}, "lowest_mixture_of_other_formulas": [{"formula": "Y2Au2In", "space_group": "P4/mbm", "share_of_atoms": 0.556, "formation_energy_eV_per_atom": -0.911, "structure_is_from": "the Materials Project"}, {"formula": "YIn3", "space_group": "Pm-3m", "share_of_atoms": 0.222, "formation_energy_eV_per_atom": -0.528, "structure_is_from": "the Materials Project"}, {"formula": "YAu2In", "space_group": "Fm-3m", "share_of_atoms": 0.222, "formation_energy_eV_per_atom": -0.774, "structure_is_from": "the Materials Project"}], "energy_above_that_mixture_meV_per_atom": 7}, "measured": ["Measured on YInAu (P-62m): volume 22.24 Å³/atom (diffraction)."], "structure": {"cell": {"a": 5.046, "c": 6.218}, "sites": [["Y", "2c", "1/3", "2/3", 0.25], ["Au", "2d", "1/3", "2/3", 0.75], ["In", "2a", 0, 0, 0]], "relaxed_in": "r²SCAN", "before_relaxation": {"source": "a calculated one from the Alexandria database", "space_group": "P6_3/mmc", "cell": {"a": 5.076, "c": 6.284}, "sites": [["Y", "2c", "1/3", "2/3", 0.25], ["Au", "2d", "1/3", "2/3", 0.75], ["In", "2a", 0, 0, 0]]}}, "notes_on_the_results": {"notes": ["The crystal lies 79 meV per atom above another structure of this formula, a measured one (COD 1510198) in space group P-62m. That structure has a formation energy of −0.868 eV per atom and 22.8 Å³ per atom, and is listed with 9 atoms in its primitive cell. On its own mesh of k-points, that structure's gap is zero in r²SCAN.", "No lower state came from starting with parallel or opposed spins."]}, "run_times": {"relaxation_and_ground_state": ["The learned potential PET-MAD, first guess at the structure, which DFT may not use (6 atoms): 13 s on 4 vCPUs (AMD EPYC).", "Our DFT code, r²SCAN single point, 11 runs: from 7 s (6 atoms, 294 k-points, spin-polarised, light settings) to 56 s (12 atoms, 144 k-points, spin-polarised, light settings) on 4 vCPUs (Intel Xeon), summing to 3.3 min.", "Our DFT code, r²SCAN single point (12 atoms, 144 k-points, spin-polarised, light settings): 9 s on 16 vCPUs (AMD EPYC).", "Our DFT code, r²SCAN relaxation (6 atoms, 384 k-points, 4 steps): 14 s on 4 vCPUs (Intel Xeon).", "Our DFT code, r²SCAN single point with band energies (6 atoms, 448 k-points, bands at 150 k-points): 11 s on 4 vCPUs (Intel Xeon).", "Our DFT code, r²SCAN single point with density of states (6 atoms, 180 k-points, 1,440-point k-mesh for the density of states): 19 s on 4 vCPUs (Intel Xeon).", "Our DFT code, r²SCAN+SOC single point with density of states (6 atoms, 180 k-points, 1,440-point k-mesh for the density of states): 8 s on 16 vCPUs (AMD EPYC).", "Together these used 22 vCPU-minutes."]}}